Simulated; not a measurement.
{"formula": "SrZnIn2", "space_group": "Cmcm", "property": "Bader charges", "method": {"name": "r²SCAN, with Bader's analysis of the density", "program": "our DFT code", "known_error": "In our tests on over 100 crystals, our DFT code's and VASP's mean charges of an element differed by 0.01 e in the median, and by about 0.3 e at most, in perchlorates, where our DFT code's match a calculation with all the electrons."}, "notes": ["A Bader charge is not an oxidation state: in a salt it's usually smaller, and in an alloy it also counts how the atoms share the space.", "Our own script averages the atoms' charges, and gives any maximum of the density on a bond between two like atoms of a non-metal or metalloid to those atoms.", "Electrons between the atoms, as in an electride, count as an atom's unless the density has a maximum there."], "structure": {"cell": {"a": 4.511, "b": 12.027, "c": 7.662}, "sites": [["Sr", "4c", 0, 0.0613, 0.25], ["Zn", "4c", 0, 0.7825, 0.25], ["In", "8f", 0, 0.3523, 0.0533]], "relaxed_in": "r²SCAN", "starting_structure": "a calculated one from the Alexandria database"}, "values": {"mean_charges_e": {"Sr": 1.33, "Zn": -0.45, "In": -0.44}, "mean_basin_volumes_Å3": {"Sr": 21.0, "Zn": 21.2, "In": 30.9}}, "ground_state": {"method": "r²SCAN", "program": "our DFT code", "energy_above_hull_meV_per_atom": 91, "magnetic_order": "none"}, "run_times": {"this_property": ["Our DFT code, r²SCAN single point with Bader charges (8 atoms, 540 k-points): 41 s on 4 vCPUs (Intel Xeon)."]}}